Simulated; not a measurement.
{"formula": "CdCr2Se4", "space_group": "Fd-3m", "property": "relaxed structure and ground state", "method": {"name": "HSEsol", "program": "dft", "in_general": "The crystal is relaxed with density functional theory in a plane-wave PAW code, using HSEsol, a hybrid of PBEsol with a quarter of exact exchange at short range, with spin. DFT starts from a learned potential's guess (PET-MAD or PET-OMat) where that lies near the starting structure, and from the starting structure too where the guess goes far. A few collinear magnetic orders are tried wherever a moment survives, and the relaxation keeps the starting symmetry unless such an order lowers it. All this is at 0 K, for perfectly ordered crystals, without zero-point energy, spin–orbit coupling, a Hubbard U or long-range dispersion forces. Here r²SCAN relaxes each crystal first and searches its magnetic orders. HSEsol then relaxes it again on a coarser k-mesh, and its energy is corrected to the usual mesh by the change that r²SCAN shows between the two. In HSE06, where we tested it, that leaves an error of about 2 meV per atom in an insulator, and up to 20 in a metal. Where both functionals give a crystal no moments and a gap of over 0.15 eV, and r²SCAN shows that the coarser mesh displaces its structure, that is corrected in the same way.", "caveats": ["HSEsol keeps HSE06's screening length, which HSE06's authors chose partly by its agreement with 13 solids' measured band gaps, and this crystal may have been among them."]}, "caution": "Some of these results are doubtful; see the notes after them.", "values": {"volume_Å3_per_atom": 21.84, "density_g_per_cm3": 5.78, "formation_energy_eV_per_atom": -0.866, "band_gap_eV": 1.27, "least_direct_gap_eV": 1.46, "magnetic_order": "ferromagnetic", "net_spin_moment_μB_per_formula_unit": 6.0, "largest_atomic_spin_moment_μB": 3.0}, "structure": {"origin_choice": 2, "cell": {"a": 10.693}, "sites": [["Cd", "8a", 0.125, 0.125, 0.125], ["Cr", "16d", 0.5, 0.5, 0.5], ["Se", "32e", 0.2648, 0.2648, 0.2648]], "relaxed_in": "HSEsol", "starting_structure": "a measured one from the Crystallography Open Database", "before_relaxation": {"space_group": "Fd-3m", "origin_choice": 2, "cell": {"a": 10.74}, "sites": [["Cd", "8a", 0.125, 0.125, 0.125], ["Cr", "16d", 0.5, 0.5, 0.5], ["Se", "32e", 0.2644, 0.2644, 0.2644]]}}, "measured": ["Measured at an unlisted temperature: a = 10.740 Å (Raccah et al., Journal of Applied Physics, 1966; COD 9012053). The relaxed volume is 1.3% smaller. In the measured cell, the relaxed fractional coordinates put every atom within 0.01 Å of its measured place."], "notes_on_the_results": {"notes": ["Relaxed CdCr₂Se₄: space group Fd-3m, 14 atoms in the primitive cell, 21.84 Å³ per atom, 5.78 g/cm³", "Neighbours: Cd has 4 Se at 2.59 Å [CdSe₄ tetrahedron]. Cr has 6 Se at 2.53 Å [CrSe₆ octahedron, angles 83 to 97°]. Se has 3 Cr at 2.53 Å and 1 Cd at 2.59 Å. The shortest Cr–Cr distance is 3.78 Å.", "Formation energy: −0.866 eV per atom, from hcp Cd (space group P6_3/mmc), antiferromagnetic bcc Cr (space group Im-3m) and trigonal Se (space group P3_121).", "Magnetism: ferromagnetic, with a net moment of 6.00 μB per formula unit (μ₀M = 0.457 T). The moments within atomic spheres, whose radii are about 0.4 of each atom's shortest bond and so grow with it, are Cr 3.00, Se −0.12 μB. r²SCAN searched the magnetic orders from six collinear starts, and its best with opposed spins was then relaxed in HSEsol too. In HSEsol that lies 16.7 meV per Cr above parallel spins. In r²SCAN itself, the best order with opposed spins lies 17.1 meV per Cr above parallel spins.", "r²SCAN had relaxed the crystal to 22.56 Å³ per atom.", "In our tests HSE06 gave gaps of over 1 eV to several magnetic chalcogenides of V to Ni that may really be metals. So this one's gap may be false too, and its energy and structure are less sure than usual.", "Band gap (HSEsol): 1.27 eV, indirect, from Γ to a point near k = (0.94, 0, 0). Both edges belong to the majority spin. The least direct gap within one spin is 1.46 eV, at Γ. On this structure r²SCAN's gap is 0.89 eV, and its least direct gap within one spin is 0.98 eV. Here k is in the reciprocal axes of the conventional cell."], "on_the_method": {"caveats": ["In our tests HSE06 gave gaps of over 1 eV to several magnetic chalcogenides of V to Ni that may really be metals. So this one's gap may be false too, and its energy and structure are less sure than usual."]}}, "run_times": {"this_calculation": ["r²SCAN single point, 9 runs: from 16 s (14 atoms, 4×4×4 k-mesh, light settings) to 2.5 min (28 atoms, 16 k-points, spin-polarised) on 4 vCPUs (Intel Xeon), summing to 8.6 min.", "r²SCAN single point, 5 runs (28 atoms, spin-polarised): from 29 s to 2.0 min (both of those: 32 k-points, light settings) on 16 vCPUs (Intel Xeon), summing to 5.1 min.", "r²SCAN relaxation, 2 runs (spin-polarised): 1.9 min (14 atoms, 4×4×4 k-mesh, 6 steps) and 11 min (28 atoms, 64 k-points, 5 steps) on 16 vCPUs (Intel Xeon).", "HSEsol single point, 2 runs (14 atoms, 32 k-points, spin-polarised): 1.9 to 3.4 min each on 16 vCPUs (Intel Xeon).", "HSEsol single point, 2 runs (28 atoms, 16 k-points, spin-polarised): 4.4 to 4.8 min each on 32 vCPUs (AMD EPYC).", "PBEsol+U single point, 18 runs (spin-polarised): from 6 s (14 atoms, 2×2×2 k-mesh) to 1.7 min (28 atoms, 4 k-points) on 4 vCPUs, summing to 11 min.", "PBEsol+U search for the lowest filling of the orbitals, 3 runs (spin-polarised, light settings): from 11 s (14 atoms, 2×2×2 k-mesh) to 43 s (28 atoms, 4 k-points) on 4 vCPUs, summing to 71 s.", "HSEsol relaxation (14 atoms, 32 k-points, spin-polarised, 4 steps): 4.4 min on 16 vCPUs (Intel Xeon).", "HSEsol relaxation (28 atoms, 16 k-points, spin-polarised, 4 steps): 24 min on 32 vCPUs (Intel Xeon).", "r²SCAN single point with band energies (14 atoms, 5×5×5 k-mesh, bands at 33 k-points, spin-polarised): 16 s on 16 vCPUs (Intel Xeon).", "r²SCAN single point with band energies (14 atoms, 5×5×5 k-mesh, bands at 8 k-points, spin-polarised): 51 s on 4 vCPUs (Intel Xeon).", "HSEsol single point with band energies, 2 runs (14 atoms, 3×3×3 k-mesh, bands at 4 k-points, spin-polarised): 2.3 to 3.7 min each on 16 vCPUs (AMD EPYC).", "Together these used 28 vCPU-hours."]}}